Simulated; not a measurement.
{"formula": "Tl2AuSn3S8", "space_group": "R3m", "property": "magnetic ground state among collinear orders", "method": {"name": "r²SCAN+rVV10", "program": "dft", "known_error": "On metals with no moment on V to Ni or in an f shell in our tests, it told rightly whether a magnet has a net moment or is an antiferromagnet in 4 of 7, gave moments to 7 of 18 that have no magnetic order, and made weak magnets' moments several times too large. Its competing phases and elements may have used any of our builds. Put on one zero, their energies agreed within 0.13 meV per atom in nine of ten, but about one magnetic run in fifty ended in another state."}, "notes": ["The moments are spins alone, and a site's is that within a sphere whose radius is about 0.4 of its atom's shortest bond.", "A label such as S4 counts that element's sites, in the structure's order.", "The values with spin–orbit coupling rest on a further run, with no atom moved and the spins started along c. All the others leave it out.", "The polarisation is averaged over about 0.1 eV."], "caution": "Some of these results are doubtful; see the notes after them.", "values": {"magnetic_order": "ferromagnetic", "kind_of_order_is_decided_in_this_method": false, "net_moment_μB_per_formula_unit": 0.72, "magnetisation_T": 0.022, "site_moments_μB": {"Au": 0.15, "S4": 0.1}, "spin_polarisation_at_fermi_level_percent": 22, "with_spin_orbit": {"net_spin_moment_μB_per_formula_unit": 0.4}, "without_it_on_the_same_k_points": {"net_spin_moment_μB_per_formula_unit": 0.37}, "list_of_orders": [{"order": "parallel spins", "energy_meV_per_magnetic_atom": 0}, {"order": "spins opposed in all of the Au–Au pairs at 9.17 Å", "energy_meV_per_magnetic_atom": 0.5}, {"order": "no moments", "energy_meV_per_magnetic_atom": 2.5}]}, "structure": {"cell": {"a": 7.42, "c": 24.322}, "sites": [["Tl", "3a", 0, 0, 0], ["Tl", "3a", 0, 0, 0.3435], ["Au", "3a", 0, 0, 0.5366], ["Sn", "9b", 0.167, 0.833, 0.8135], ["S", "3a", 0, 0, 0.2076], ["S", "3a", 0, 0, 0.7532], ["S", "9b", 0.164, 0.836, 0.0909], ["S", "9b", 0.1819, 0.8181, 0.5458]], "relaxed_in": "r²SCAN+rVV10", "starting_structure": "a calculated one from the Alexandria database"}, "ground_state": {"method": "r²SCAN+rVV10", "program": "dft", "energy_above_hull_meV_per_atom": 115}, "notes_on_the_results": {"notes": ["By their coarse meshes of k-points, the list's energies can be several meV off.", "The magnetic order is undecided, since the lowest states are too close to rank with confidence. One of them has opposed spins and no net moment, and the values are for another. DFT often gives a metal weak moments that the real one lacks, so this one's may not be real.", "This is the lowest state found from seven collinear starts. The list's distances and energies, per Au, are from rougher runs with fewer k-points, on the structure relaxed from parallel spins. With the full k-points, and relaxed only where that promised a gain, the best other state lies 0.3 meV per Au higher.", "The ground state's Fermi level lies about 0.2 eV below a gap of about 1.0 eV, with 1 hole between them for every 14 atoms. The majority spin has a gap of 1.19 eV, with the Fermi level within 0.05 eV of its lower edge.", "Its states at the Fermi level have no value with spin–orbit coupling, since the ground state and the further runs with it and without it don't all have the same net moment, which may or may not be the coupling's doing."]}}